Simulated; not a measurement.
{"formula": "Mn2B", "space_group": "I4/mcm", "property": "relaxed structure and ground state", "method": {"name": "rVV10", "program": "VASP 6.6.1", "in_general": "The crystal is relaxed with density functional theory in VASP, a plane-wave PAW code, using rVV10, a nonlocal van der Waals functional, with spin. DFT starts from a learned potential's guess (PET-MAD or PET-OMat) where that lies near the starting structure, and from the starting structure too where the guess goes far. A few collinear magnetic orders are tried wherever a moment survives, and the relaxation keeps the starting symmetry unless such an order lowers it. All this is at 0 K, for perfectly ordered crystals, without zero-point energy, spin–orbit coupling or a Hubbard U. VASP gives the energies, forces and stresses, and our own optimiser moves the atoms and the cell, with the stress corrected for the finite cutoff.", "caveats": ["This functional's exchange is a GGA's, which makes a magnetic insulator's gap far too narrow, or closes it. In our test rev-vdW-DF2 gave NiCl₂ 1.0 eV, where HSE06 gave 4.2."]}, "notes": ["This functional's exchange is a GGA's, which makes a magnetic insulator's gap far too narrow, or closes it. In our test rev-vdW-DF2 gave NiCl₂ 1.0 eV, where HSE06 gave 4.2."], "structure": {"cell": {"a": 5.08, "c": 4.156}, "sites": [["Mn", "8h", 0.1604, 0.6604, 0], ["B", "4a", 0, 0, 0.25]], "relaxed_in": "rVV10", "starting_structure": "a measured one from the Crystallography Open Database", "before_relaxation": {"space_group": "I4/mcm", "cell": {"a": 5.148, "c": 4.208}, "sites": [["Mn", "8h", 0.163, 0.663, 0], ["B", "4a", 0, 0, 0.25]]}}, "values": {"volume_Å3_per_atom": 8.94, "density_g_per_cm3": 7.47, "formation_energy_eV_per_atom": -0.396, "band_gap_eV": 0.0, "magnetic_order": "antiferromagnetic", "net_spin_moment_μB_per_formula_unit": 0.0, "largest_atomic_spin_moment_μB": 1.03}, "measured": ["Measured at an unlisted temperature: a = 5.148 Å and c = 4.208 Å (Acta Chemica Scandinavica, 1950; COD 1511237). The relaxed volume is 3.8% smaller. In the measured cell, the relaxed fractional coordinates put every atom within 0.02 Å of its measured place."], "notes_on_the_results": {"notes": ["Relaxed Mn₂B: space group I4/mcm, 6 atoms in the primitive cell, 8.94 Å³ per atom, 7.47 g/cm³", "Neighbours: Mn has 4 B at 2.17 Å and 11 Mn at 2.30 to 2.70 Å. B has 2 B at 2.08 Å and 8 Mn at 2.17 Å.", "Formation energy: −0.396 eV per atom, from antiferromagnetic γ-Mn (space group I4/mmm, not its usual form) and α-rhombohedral B (space group R-3m).", "Magnetism: antiferromagnetic, with no net moment. Spins are opposed in all of the Mn–Mn pairs at 2.30 Å and in all at 2.44 Å. The spins form alternating (110) layers, 1.3 to 2.3 Å apart. The moments within atomic spheres, whose radii are about 0.4 of each atom's shortest bond and so grow with it, are Mn ±1.03 and 0.00 μB.", "This is the lowest state found from 17 collinear starts. On the structure relaxed from parallel spins, rougher runs with fewer k-points give the states these energies in meV per magnetic atom, by the share of Mn–Mn pairs that are opposed: this order (all at 2.29 Å and all at 2.44 Å), −11.9; all at 2.29 Å, all at 2.44 Å and half at 2.62 Å, −9.9; none at 2.29 Å, none at 2.44 Å and all at 2.62 Å (0.3 μB on Mn), −1.6; no moments, 0. With each relaxed and with the full k-points, this state lies 14.9 meV per magnetic atom below the state without moments. The atoms that count as magnetic here are half of the Mn.", "This order strains the crystal by up to 0.2%, which is averaged out in the structure above.", "Band gap (rVV10): none, so it is a metal. The density of states at the Fermi level, averaged over about 0.1 eV, is 0.62 per eV per atom."]}, "run_times": {"this_calculation": ["VASP, rVV10 single point, 23 runs: from 25 s (6 atoms, 8×8×8 k-mesh, light settings) to 8.8 min (6 atoms, 360 k-points, spin-polarised, light settings) on 16 vCPUs, summing to 65 min.", "The learned potential PET-OMat, finite-difference Hessian to precondition DFT's relaxation, 11 runs (6 atoms): 6 to 10 s each on 4 vCPUs (AMD EPYC), summing to 88 s.", "VASP, rVV10 relaxation, 11 runs (6 atoms): from 2.0 min (7×7×7 k-mesh, 4 steps) to 7.8 min (7×7×7 k-mesh, spin-polarised, 9 steps) on 16 vCPUs, summing to 56 min.", "VASP, rVV10 single point with band energies (6 atoms, 864 k-points, bands at 367 k-points, spin-polarised): 4.0 min on 16 vCPUs (Intel Xeon).", "Together these used 33 vCPU-hours."]}}